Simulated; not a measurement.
{"formula": "CoZr6N4", "space_group": "Cmcm", "property": "magnetic ground state among collinear orders", "method": {"name": "r²SCAN", "program": "dft", "known_error": "On metals of V to Ni other than oxides and halides in our tests, it told rightly whether a magnet has a net moment or is an antiferromagnet in 82 of 96, made strong magnets' net moments 14% too large on average, and gave moments to 13 of 22 that have no magnetic order. Its competing phases and elements may have used any of our builds. Put on one zero, their energies agreed within 0.13 meV per atom in nine of ten, but about one magnetic run in fifty ended in another state."}, "notes": ["The moments are spins alone, and a site's is that within a sphere whose radius is about 0.4 of its atom's shortest bond.", "A label such as Zr2 counts that element's sites, in the structure's order.", "Plain r²SCAN's moments in the antiferromagnetic metals that we tested were about right where the measured ones are large, but 1 to 2 μB too high where those are about 2 μB or less. Plain r²SCAN also gives moments, small or large, to many metals that have no magnetic order."], "caution": "Some of these results are doubtful; see the notes after them.", "structure": {"cell": {"a": 3.264, "b": 10.962, "c": 17.109}, "sites": [["Co", "4c", 0, 0.1598, 0.25], ["Zr", "4a", 0, 0, 0], ["Zr", "4c", 0, 0.8389, 0.25], ["Zr", "8f", 0, 0.2748, 0.0805], ["Zr", "8f", 0, 0.4583, 0.6552], ["N", "8f", 0, 0.094, 0.6205], ["N", "8f", 0, 0.3627, 0.5394]], "relaxed_in": "r²SCAN", "starting_structure": "a calculated one from the Alexandria database"}, "values": {"magnetic_order": "antiferromagnetic", "kind_of_order_is_decided_in_this_method": false, "net_moment_μB_per_formula_unit": 0.0, "site_moments_μB": {"Co": [0.84, -0.84], "Zr2": [0.04, -0.04]}, "list_of_orders": [{"order": "parallel spins", "energy_meV_per_magnetic_atom": 0}, {"order": "spins opposed in none of the Co–Co pairs at 3.26 Å, none at 5.72 Å and half at 8.93 Å", "energy_meV_per_magnetic_atom": 2.2}, {"order": "the ground state's order (spins opposed in none of the Co–Co pairs at 3.26 Å, none at 5.72 Å and all at 8.93 Å)", "energy_meV_per_magnetic_atom": 2.4}, {"order": "spins opposed in none of the Co–Co pairs at 3.26 Å, all at 5.72 Å and none at 8.93 Å", "energy_meV_per_magnetic_atom": 8.6}, {"order": "spins opposed in all of the Co–Co pairs at 3.26 Å, half at 5.72 Å and half at 8.93 Å (0.4 μB on Co)", "energy_meV_per_magnetic_atom": 26}]}, "ground_state": {"method": "r²SCAN", "program": "dft", "energy_above_hull_meV_per_atom": 0}, "notes_on_the_results": {"notes": ["By their coarse meshes of k-points, the list's energies can be several meV off.", "The magnetic order is undecided, since the lowest states are too close to rank with confidence. One of them has a net moment of 0.6 μB per formula unit, and the values are for another. Spins are parallel out to 7.35 Å, and opposed in all of the Co–Co pairs at 8.93 Å and in all at 9.24 Å. The spins form alternating (001) layers, 8.6 Å apart.", "This is the lowest state found from 15 collinear starts. The list's distances and energies, per Co, are from rougher runs with fewer k-points, on the structure relaxed from parallel spins. With the full k-points, and relaxed only where that promised a gain, this state lies 0.8 meV per Co below parallel spins. Relaxing this order promised next to no gain, so its structure is the one to which the parallel start relaxed. The list leaves out further states, from +9.2 up."]}}